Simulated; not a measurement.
{"formula": "ScRhIr2B2", "space_group": "Cmmm", "property": "plasma frequency and Fermi velocity", "method": {"name": "r²SCAN", "program": "The DFT code and BoltzTraP2 26.3.1", "known_error": "In our tests on 28 metals, its plasma frequencies missed the measured ones by 13% in the median and were mostly too high, most of all in the magnets Fe and FeSn, at 1.7 and 2.6 times the measured."}, "notes": ["BoltzTraP2 interpolated the bands from 1539 irreducible k-points. The sums over the Fermi surface are at 300 K, without spin–orbit coupling. The plasma frequency is Drude's, unscreened. All electrons are taken to have one mean free path λ, which isn't calculated. Correlations that make electrons heavier are left out.", "These are the figures of the magnetic order that is given, and can change much with that order.", "The remaining notes are on the crystal's structure and ground state.", "r²SCAN can give a metal moments that are too large, or that the real one lacks, and can choose the wrong order."], "caution": "The crystal's structure or ground state is in some doubt; see the notes after the results.", "values": {"plasma_frequency_eV": 3.82, "rms_fermi_velocity_1e5_m_per_s": 5.58, "resistivity_times_mean_free_path_1e-16_ohm_m2": 20.4, "lowest_plasma_frequency_eV": 3.6, "highest_plasma_frequency_eV": 4.16, "resistivity_times_mean_free_path_along_best_axis_1e-16_ohm_m2": 15.0, "resistivity_times_mean_free_path_along_worst_axis_1e-16_ohm_m2": 24.8}, "structure": {"cell": {"a": 5.528, "b": 9.498, "c": 2.912}, "sites": [["Sc", "2a", 0, 0, 0], ["Rh", "2c", 0.5, 0, 0.5], ["Ir", "4f", 0.25, 0.25, 0.5], ["B", "4i", 0, 0.3341, 0]], "relaxed_in": "r²SCAN", "starting_structure": "a calculated one, made by putting other elements into a structure from the Materials Project or the Crystallography Open Database and relaxing it with the learned potential PET-OMat"}, "ground_state": {"method": "r²SCAN", "program": "dft", "energy_above_hull_meV_per_atom": 63, "magnetic_order": "antiferromagnetic", "kind_of_order_is_decided_in_this_method": false}, "notes_on_the_results": {"notes": ["The plasma frequency is 4.16 eV along c, 3.67 along b and 3.60 along a, with a root mean square of 3.82. On their own k-mesh, these sums have 0.23 states per eV and atom at the Fermi level.", "The resistivity times λ is 15.0 × 10⁻¹⁶ Ω m² along c, 24.8 along a and 24.8 along b, with a harmonic mean of 20.4.", "The remaining notes are on the crystal's structure and ground state.", "The magnetic order is undecided, since the lowest states are too close to rank with confidence."]}, "run_times": {"this_property": ["r²SCAN single point with band energies, 9 runs (12 atoms, 576 k-points, spin-polarised): from 26 s (bands at 100 k-points) to 49 s (bands at 572 k-points) on 16 vCPUs (AMD EPYC), summing to 5.5 min.", "BoltzTraP2, band interpolation and Boltzmann transport, 4 runs (12 atoms, 16 bands): from 10 s (100 irreducible k-points) to 24 s (1,539 irreducible k-points) on 4 vCPUs (AMD EPYC), summing to 57 s.", "Together these used 92 vCPU-minutes."]}}